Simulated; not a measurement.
{"formula": "Sr2MgH6", "space_group": "P-3m1", "property": "electronic permittivity and Born charges", "method": {"name": "HSE06 perturbation theory, with the ions held, on the structure from r²SCAN", "program": "dft", "known_error": "In our tests of HSE06 on 19 crystals without moments, the electronic permittivity was typically 2% from the measured one, and at worst 35% too low."}, "notes": ["The indices and the reflectance, at normal incidence, hold well below the gap and above the vibrations, and the polarisability is by Clausius and Mossotti's relation. A single permittivity is a mean over directions, and the single index and the reflectance follow from the mean electronic permittivity. The principal indices are listed lowest first, and the birefringence is their spread.", "Tensors have x along a and y in the plane of a and b, and a Born tensor is that of the atom at its site's listed position, with a row for each direction of the field.", "The remaining notes are on the crystal's structure and ground state.", "The gap in r²SCAN is typically 20 to 30% too narrow, by our tests."], "caution": "Some of these results are doubtful; see the notes after them.", "values": {"electronic_permittivity": 4.26, "refractive_index": 2.06, "principal_refractive_indices": [2.059, 2.059, 2.07], "birefringence": 0.011, "reflectance_below_the_gap": 0.12, "electronic_polarisability_Å3_per_formula_unit": 13.5, "electronic_permittivity_tensor": [[4.24, 0, 0], [0, 4.24, 0], [0, 0, 4.29]], "born_charges_e": [{"site": "Sr", "mean": 2.24, "tensor": [[2.2, 0, 0], [0, 2.2, 0], [0, 0, 2.34]]}, {"site": "Mg", "mean": 1.68, "tensor": [[1.75, 0, 0], [0, 1.75, 0], [0, 0, 1.52]]}, {"site": "H", "mean": -1.03, "tensor": [[-0.99, -0.06, 0.1], [-0.06, -1.06, -0.06], [0.08, -0.04, -1.03]]}]}, "structure": {"cell": {"a": 5.471, "c": 4.187}, "sites": [["Sr", "2d", "1/3", "2/3", 0.2636], ["Mg", "1a", 0, 0, 0], ["H", "6i", 0.1767, 0.8233, 0.7652]], "relaxed_in": "r²SCAN", "starting_structure": "a calculated one from the Materials Project"}, "ground_state": {"method": "r²SCAN", "program": "dft", "energy_above_hull_meV_per_atom": 5, "magnetic_order": "none"}, "notes_on_the_results": {"notes": ["The structure's stability wasn't tested in HSE06. In r²SCAN a vibration at Γ is imaginary, at 216i cm⁻¹."]}, "run_times": {"this_property": ["HSE06 single point (9 atoms, 36 k-points): 6 s on 16 vCPUs (AMD EPYC).", "HSE06 DFPT permittivity and Born charges with their ground state (9 atoms, 36 k-points, further k-points of its own for the field's response): 36 s on 16 vCPUs (AMD EPYC).", "Together these used 11 vCPU-minutes."]}}